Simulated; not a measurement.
{"formula": "Cs2AuPS4", "space_group": "Pbcm", "property": "relaxed structure and formation energy", "method": {"name": "r²SCAN+rVV10", "program": "dft", "known_error": "On compounds with a large volume per atom in our tests, it missed measured formation enthalpies by 0.06 eV per atom and volumes by 1.7% on average. Its competing phases and elements may have used one too. Put on one zero, their energies agreed within 0.13 meV per atom in nine of ten, but about one magnetic run in fifty ended in another state."}, "notes": ["A learned potential took the relaxation's first steps, and DFT finished it. No distortion of lower symmetry was looked for, except any that an order of spins or orbitals brings, so the crystal may be unstable against one.", "The values with spin–orbit coupling rest on a further run, with no atom moved. All the others leave it out.", "The hull is built from a list of measured and predicted phases of these elements, in the same method. Most of those were relaxed by a learned potential and then loosely by DFT, which in a few left the potential's cell as it was.", "In our tests the cohesive energies of 22 transition metals missed by 0.4 eV per atom on average, and a compound carries its elements' errors in proportion.", "A label such as Cs1 counts that element's sites, in the structure's order.", "The formation energy is relative to bcc Cs, fcc Au, black P (measured enthalpies usually start from red P or else from white P, which lies higher) and orthorhombic S₈.", "Our list of phases has no other structure of this formula, so none was compared.", "The gap in r²SCAN+rVV10 is typically 20 to 30% too narrow, by our tests."], "values": {"formation_energy_eV_per_atom": -0.939, "energy_above_hull_meV_per_atom": 0, "cohesive_energy_eV_per_atom": 3.59, "band_gap_eV": 2.31, "gap_is_direct": true, "least_direct_gap_eV": 2.31, "density_g_per_cm3": 4.27, "volume_Å3_per_atom": 30.21, "magnetic_order": "none", "formation_energy_with_spin_orbit_eV_per_atom": -0.934, "band_gap_with_spin_orbit_eV": 2.25, "least_direct_gap_with_spin_orbit_eV": 2.25, "dimensions_of_bonding": 3, "is_polar": false, "nearest_neighbours_Å": {"P–S": 2.01, "Au–S": 2.29, "Cs–S": 3.41}, "neighbours": {"Cs1": "8 S at 3.53 to 3.97 Å [distorted CsS₈ hexagonal bipyramid]", "Cs2": "9 S at 3.41 to 3.70 Å", "Au": "2 S at 2.29 Å (179° apart)", "P": "4 S (1 at 2.01, 1 at 2.02 and 2 at 2.10 Å)", "S1": "1 P at 2.01 Å and 4 Cs (1 at 3.46, 1 at 3.53 and 2 at 3.54 Å)", "S2": "1 P at 2.02 Å and 5 Cs at 3.41 to 3.63 Å", "S3": "1 P at 2.10 Å, 1 Au at 2.29 Å (P–S–Au 104°) and 4 Cs at 3.58 to 3.97 Å"}, "shortest_distances_of_other_pairs_Å": {"Au–Au": 3.51, "Cs–P": 3.85}, "lowest_mixture_of_other_formulas": [{"formula": "Cs3PS4", "space_group": "Pnma", "share_of_atoms": 0.5, "formation_energy_eV_per_atom": -1.246, "structure_is_from": "OQMD"}, {"formula": "Cs2Au2P2S6", "space_group": "C2/m", "share_of_atoms": 0.375, "formation_energy_eV_per_atom": -0.73, "structure_is_from": "OQMD"}, {"formula": "AuS", "space_group": "C2/m", "share_of_atoms": 0.125, "formation_energy_eV_per_atom": -0.089, "structure_is_from": "our own calculations"}], "energy_above_that_mixture_meV_per_atom": -31}, "structure": {"cell": {"a": 6.851, "b": 20.105, "c": 7.018}, "sites": [["Cs", "4d", 0.1031, 0.1642, 0.25], ["Cs", "4d", 0.293, 0.4854, 0.25], ["Au", "4c", 0.6092, 0.25, 0], ["P", "4d", 0.2244, 0.8868, 0.25], ["S", "4d", 0.0319, 0.3382, 0.25], ["S", "4d", 0.2041, 0.9871, 0.25], ["S", "8e", 0.3873, 0.6359, 0.5056]], "relaxed_in": "r²SCAN+rVV10", "before_relaxation": {"source": "a calculated one from the Materials Project", "space_group": "Pbcm", "cell": {"a": 7.154, "b": 20.458, "c": 7.291}, "sites": [["Cs", "4d", 0.0938, 0.1659, 0.25], ["Cs", "4d", 0.2908, 0.4845, 0.25], ["Au", "4c", 0.6213, 0.25, 0], ["P", "4d", 0.2235, 0.8863, 0.25], ["S", "4d", 0.0258, 0.3396, 0.25], ["S", "4d", 0.2098, 0.9856, 0.25], ["S", "8e", 0.3787, 0.6366, 0.5127]]}}, "notes_on_the_results": {"notes": ["The relaxed crystal is itself among the listed phases, one from the Materials Project, and the Materials Project or the COD lists a sample in its space group.", "No moments survive from a start with parallel spins.", "The band gap is direct, at the zone-boundary point k = (0.5, 0, 0). Here k is in the reciprocal axes of the conventional cell."]}, "run_times": {"relaxation_and_ground_state": ["The learned potential PET-MAD, first guess at the structure, which DFT may not use (32 atoms): 14 s on 4 vCPUs (Intel Xeon).", "r²SCAN+rVV10 single point, 2 runs (32 atoms): 20 s (12 k-points, spin-polarised) and 21 s (50 k-points) on 16 vCPUs (AMD EPYC).", "r²SCAN+rVV10 single point (32 atoms, 9 k-points): 24 s on 4 vCPUs (AMD EPYC).", "r²SCAN+rVV10 relaxation (32 atoms, 12 k-points, 7 steps): 24 s on 16 vCPUs (AMD EPYC).", "r²SCAN+rVV10 single point with band energies, 3 runs (32 atoms, 12 k-points): from 19 s (bands at 14 k-points) to 35 s (bands at 33 k-points) on 16 vCPUs (AMD EPYC), summing to 75 s.", "r²SCAN+rVV10+SOC single point with band energies (32 atoms, 9 k-points, bands at 10 k-points): 38 s on 16 vCPUs (AMD EPYC).", "Together these used 50 vCPU-minutes."]}}